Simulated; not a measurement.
{"formula": "Cs2SnBr6", "space_group": "Fm-3m", "property": "an insulator's gap by GW with its levels iterated, and r²SCAN's screening held", "method": {"name": "evGW₀, starting from the crystal as relaxed in r²SCAN+rVV10", "program": "VASP 6.6.1; our DFT code", "as_run": ["evGW₀, by VASP on top of our DFT code's G₀W₀, on the structure that r²SCAN+rVV10 relaxed in our DFT code, without spin–orbit coupling or phonons. The levels in G are iterated, while the orbitals and the screening stay r²SCAN's."], "by_quantity": ["band gap, least direct gap: evGW₀"], "in_general": "The quasiparticle levels are put back into the Green's function until they reproduce themselves, while the orbitals and the screening stay r²SCAN's. That suits s and p semiconductors, and fails where r²SCAN's bands are poor. Spin–orbit coupling and phonons are left out. On nine simple solids it missed measured gaps, with phonons' effect removed, by 0.1 eV on average and 0.4 at worst. Our DFT code calculates the first step and VASP the further cycles. Our own scripts extrapolate the first step in plane waves and k-points, add the cycles' change, and interpolate onto denser bands."}, "notes": ["evGW₀, by VASP on top of our DFT code's G₀W₀, on the structure that r²SCAN+rVV10 relaxed in our DFT code, without spin–orbit coupling or phonons. The levels in G are iterated, while the orbitals and the screening stay r²SCAN's."], "structure": {"cell": {"a": 10.778}, "sites": [["Cs", "8c", 0.25, 0.25, 0.25], ["Sn", "4a", 0, 0, 0], ["Br", "24e", 0.2434, 0, 0]], "relaxed_in": "r²SCAN+rVV10", "starting_structure": "a calculated one from the Materials Project"}, "values": {"band_gap_by_evGW₀_in_eV": 3.85, "least_direct_gap_by_evGW₀_in_eV": 3.87}, "notes_on_the_results": {"notes": ["Band gap by evGW₀: 3.85 eV, indirect, from a point near k = (0.33, 0, 0) to Γ. At their nearest, the two edges' k-points lie 0.19 Å⁻¹ apart. The least direct gap is 3.87 eV, at Γ. Other k-points, in another valley or along a flat band, lie so near an edge in energy that whether the gap is direct is too close to tell. Taken at face value, the valence band is 0.04 eV lower at X than at a point near k = (0.33, 0, 0). Here k is in the reciprocal axes of the conventional cell.", "Between the two edge states r²SCAN gives a gap of 1.70 eV, one step of GW from it gives 3.58 and evGW₀ gives 3.85.", "One step keeps only the share Z of the correction, 0.78 at the top and 0.82 at the bottom, and iterating the levels restores part of the rest.", "Convergence: the first step is our DFT code's, extrapolated in its k-mesh and basis, with a remainder that is fitted to higher cutoffs in small cells. What the cycles add to it is VASP's, on 8 k-points with the screening cut off at 100 eV. The numerical error is about ±0.09 eV, its largest part from the first step's extrapolations.", "Spin–orbit coupling narrows r²SCAN's gap by 0.09 eV, which isn't included."], "on_the_method": {"caveats": ["The numerical error is about ±0.09 eV, its largest part from the first step's extrapolations."], "uncertainty_of_the_calculation": {"band gap": "0.09 eV"}}}, "run_times": {"this_calculation": ["Our DFT code, G₀W₀@r²SCAN quasiparticle energies with their ground state, 5 runs (9 atoms): from 10 s (1 k-point, 748 bands, 100 eV screening cutoff) to 53 s (1 k-point, 1,577 bands, 165 eV screening cutoff) on 4 vCPUs (AMD EPYC), summing to 2.5 min.", "Our DFT code, G₀W₀@r²SCAN quasiparticle energies with their ground state (9 atoms, 1 k-point, 3,050 bands, 260 eV screening cutoff): 41 s on 16 vCPUs (Intel Xeon).", "Our DFT code, r²SCAN+rVV10 single point with band energies (9 atoms, 3×3×3 k-mesh, bands at 1 k-point): 5 s on 4 vCPUs (AMD EPYC).", "Our DFT code, r²SCAN single point, 2 runs (9 atoms): 5 s (5×5×5 k-mesh) and 6 s (3×3×3 k-mesh) on 4 vCPUs (AMD EPYC).", "Our DFT code, r²SCAN single point with band energies, 2 runs (9 atoms, 3×3×3 k-mesh): 4 s (bands at 2 k-points) and 7 s (bands at 20 k-points) on 4 vCPUs (AMD EPYC).", "Our DFT code, r²SCAN+SOC single point with band energies (9 atoms, 3×3×3 k-mesh, with a search for the band edges over many further k-points): 6 s on 16 vCPUs (AMD EPYC)."]}}